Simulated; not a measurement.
{"material": "amorphous C₄₈H₂₇B₂₅ at 2.007 g/cm³", "nominal_atomic_percent": {"B": 25.0, "C": 48.0, "H": 27.0}, "how_its_cells_were_made": "Learned potentials (NEPs) cooled 6 melts of about 123 atoms (starting temperature 3500 to 4000 K) at 7.7 to 540 K/ps, at the stated density. Of several coolings of each, the amorphous one of lowest energy was annealed by the learned potential PET-MAD. The amorphous ones were 6 from NEP89. VASP, in r²SCAN+rVV10 without spin, then relaxed each glass's atoms at 0 K. Springs hindered gas molecules from forming while it was hot. The density is an input. So fast a quench leaves far more dangling bonds than a real film has, and the composition may really crystallise or unmix.", "cells": 6, "density": {"method": "It's an input.", "g_per_cm3": 2.01}, "pressure": {"method": "The static pressure at that density, in r²SCAN+rVV10 by our DFT code.", "known_error": "It was within 1.5 GPa of VASP's in 19 films. It depends on the quench, and isn't a prediction of a deposited film's stress.", "gpa": 4.3}, "thermal_conductivity": {"method": "Calculated by the harmonic theory of Allen and Feldman, in r²SCAN+rVV10 without spin, by our plane-wave PAW DFT code. That relaxed each cell's atoms again at its volume, to 0.003 eV/Å, and found its force constants by perturbation theory, at 500 eV and the k-point (¼, ¼, ¼). They were interpolated to 4×4×4 wavevectors, with the long-ranged forces of the Born charges. Those forces are left out in cells 1, 2, 3, 4 and 5, where the filled and empty levels at that k-point, which may be a defect's, lie within 0.5 eV, and the levels there are smeared by 0.05 eV. A mode's diffusivity sums its couplings to the others by the heat flux, and we gave that sum's delta function a Gaussian's standard deviation of 2.4 meV, which is four spacings of the lower half of the modes. The modes have Bose–Einstein statistics, and the structure is frozen at every temperature. Anharmonicity, the long free paths of sound waves, any electrons' heat and a film's interfaces are left out.", "known_error": "It failed its check, and can read far too low. For 17 films of silicon nitride, silicon and carbon at room temperature, it gave a median 0.7 of the measured value, and 0.4 to 1.0 for eight in ten. It told them apart no better than one constant does. Hydrogenated silicon came out at a third of the measured value, and a bulk diamond-like carbon at under a tenth. Three carbon films read 0.8 to 1.5 at room temperature, and 0.4 to 0.9 at 100 K.", "numerical_tests": "In tests on ten networks' cells, more k-points moved the value at 300 K by 1% or less, and the Born charges' forces by up to 3%. Twice the atoms raised silicon's by 11%. VASP's force constants, with our own sum, agreed within about 1% in one cell.", "cautions": ["Some of these results are doubtful; see the notes after them."], "at_300_k_w_per_m_k": 1.27, "its_standard_error_over_the_cells": 0.02, "by_cell_at_300_k_w_per_m_k": {"1": 1.26, "2": 1.27, "3": 1.24, "4": 1.2, "5": 1.27, "6": 1.38}, "thermal_diffusivity_at_300_k_mm2_per_s": 0.615, "by_temperature_w_per_m_k": {"100 K": 0.388, "150 K": 0.656, "200 K": 0.898, "250 K": 1.1, "300 K": 1.27, "400 K": 1.51, "500 K": 1.67, "600 K": 1.78}, "notes_on_the_results": {"cautions": ["In every cell, halving or doubling the Gaussian changes the value at 100 K by 13 to 19%."]}}, "minimum_thermal_conductivity": {"method": "Cahill and Pohl's formula, for comparison, with the speeds of sound from Voigt's averages of VASP's r²SCAN+rVV10 elastic constants. For those a learned potential proposed how the ions follow a strain.", "known_error": "For 17 films, the value at 300 K was a median 0.75 of the measured one, and 0.55 to 1.5 for eight in ten. It told them apart no better than one constant does.", "longitudinal_and_transverse_speeds_km_per_s": [10.6, 5.94], "at_300_k_w_per_m_k": 1.9, "at_high_temperature_w_per_m_k": 3.3}, "thermodynamics": {"method": "Our harmonic sums over the same r²SCAN+rVV10 modes of our DFT code, at constant volume.", "known_error": "They weren't checked against measurements. They leave out anharmonicity, expansion, the glass transition and the configurational entropy.", "heat_capacity_j_per_g_k": {"100 K": 0.198, "150 K": 0.395, "200 K": 0.608, "250 K": 0.823, "300 K": 1.03, "400 K": 1.39, "500 K": 1.67, "600 K": 1.88}, "vibrational_entropy_at_300_k_j_per_k_and_mole_of_atoms": 5.93, "zero_point_energy_mev_per_atom": 187.0}, "vibrations": {"method": "Our sums over the same harmonic r²SCAN+rVV10 modes and Allen–Feldman diffusivities of our DFT code, with the cells pooled. A participation ratio is 1 where all atoms share a mode's energy equally.", "known_error": "They weren't checked against measurements. In four cells of various glasses, VASP's wavenumbers agreed within about 5 cm⁻¹ (root mean square). So small a cell describes the lowest band poorly, and overstates a localised mode's participation ratio.", "columns": ["per cent of the modes", "their mean diffusivity in mm²/s", "per cent of the conductivity at 300 K", "their mean participation ratio at Γ", "per cent of the infrared intensity at Γ, by the Born charges of cell 6"], "by_wavenumber_per_cm": {"0 to 200": [4.3, 1.245, 23.1, 0.34, 0.8], "200 to 400": [12.2, 0.715, 33.2, 0.39, 5.9], "400 to 600": [14.1, 0.608, 24.5, 0.41, 6.6], "600 to 800": [13.9, 0.465, 12.6, 0.39, 8.1], "800 to 1000": [13.3, 0.286, 4.5, 0.31, 15.8], "1000 to 1200": [16.1, 0.163, 1.8, 0.26, 27.0], "1200 to 1400": [11.9, 0.067, 0.3, 0.14, 19.5], "1400 to 1600": [4.9, 0.021, 0.0, 0.05, 10.8], "1600 to 1800": [0.3, 0.001, 0.0, 0.02, 0.6], "1800 to 2000": [0.1, 0.0, 0.0, 0.01, 0.2], "2000 to 2200": [0.2, 0.0, 0.0, 0.01, 0.0], "2400 to 2600": [0.3, 0.0, 0.0, 0.01, 1.3], "2600 to 2800": [0.5, 0.002, 0.0, 0.01, 0.4], "2800 to 3000": [2.8, 0.001, 0.0, 0.01, 1.8], "3000 to 3200": [4.8, 0.002, 0.0, 0.01, 1.0], "3200 to 3400": [0.2, 0.0, 0.0, 0.01, 0.1]}}, "run_times": ["r²SCAN+rVV10 relaxation, perturbation theory and Allen–Feldman sums in our DFT code, 5 runs (123 atoms): 406 to 492 s each on 16 vCPUs (AMD EPYC).", "r²SCAN+rVV10 relaxation, perturbation theory with a field and Allen–Feldman sums in our DFT code (123 atoms): 576 s on 16 vCPUs (AMD EPYC)."]}